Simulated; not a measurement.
{"series": "The hop of an interstitial O in metals", "what_changes": "the host", "about": "These values are gathered from the members' own records, and the series may have further members that aren't given here. A pair of members is compared in the methods that have both. The methods disagree on it if two put it in opposite orders, each by more than any stated margin, and it's otherwise too close to tell if one is within that margin. Signs are counted likewise. A percentage is null where the mean size is within the margin. Agreement between methods doesn't show that they're right.", "quantities": [{"quantity": "the migration volume, in Å³", "methods_and_checks": ["Plane-wave PAW DFT, from supercells' stresses, with each method on its own lattice. This kind missed its check against measurements. The main methods missed five measured migration volumes, all small and four of them in metals, by 93% of their mean size on average, and one in its sign. PBEsol came within 15% on average of ten activation volumes of diffusion in Cu, Ag, Au and Al, but those are mostly the vacancy's formation. Five interstitials' anisotropies at rest in bcc metals came within 4% on average, though four were measured only as one range. No compound or saddle's anisotropy was checked. The k-mesh suits the barrier and the migration volume, in which its error mostly cancels, but is coarse for each state's own relaxation volume and dipole. "], "members": [{"member": "C54 TiSi2", "PBEsol": 2.0, "r²SCAN": 2.3, "RPBE": 2.1}, {"member": "bcc Nb", "PBEsol": 2.8, "r²SCAN": 3.1, "RPBE": 3.2}, {"member": "bcc Ta", "PBEsol": 2.8, "r²SCAN": 3.1, "RPBE": 3.1}, {"member": "bcc W", "PBEsol": -0.5, "r²SCAN": -0.5, "RPBE": -0.5}, {"member": "fcc Ag", "PBEsol": 2.5, "r²SCAN": 2.8, "RPBE": 3.2}, {"member": "fcc Al", "PBEsol": 2.1, "r²SCAN": 2.0, "RPBE": 2.6}, {"member": "fcc Au", "PBEsol": 0.0, "r²SCAN": -0.1, "RPBE": -0.7}, {"member": "fcc Cu", "PBEsol": 1.7, "r²SCAN": 1.7, "RPBE": 1.9}, {"member": "fcc Ni", "RPBE": -0.2, "PBEsol": -0.2}, {"member": "fcc Pt", "PBEsol": 0.7, "RPBE": 1.3}, {"member": "fcc Rh", "PBEsol": 0.6, "r²SCAN": 0.7, "RPBE": 0.9}, {"member": "fluorite-type CoSi2", "PBEsol": -0.1, "r²SCAN": 0.2, "RPBE": 0.1}, {"member": "fluorite-type NiSi2", "PBEsol": -2.7, "r²SCAN": -3.0, "RPBE": -2.5}, {"member": "hcp Ru", "PBEsol": 0.2, "r²SCAN": 0.2, "RPBE": 0.3}, {"member": "hcp Ti", "PBEsol": 4.4, "r²SCAN": 5.2, "RPBE": 6.0}, {"member": "orthorhombic NiSi", "PBEsol": -0.1, "r²SCAN": -1.5, "RPBE": -1.7}, {"member": "rock-salt TaC", "PBEsol": -0.7, "r²SCAN": -0.6, "RPBE": -0.7}, {"member": "rock-salt TiC", "note": "In its lowest form the added O has taken a site of C, and the atom between the sites is the C that it ousted.", "PBEsol": 2.2, "r²SCAN": 2.9, "RPBE": 2.4}, {"member": "rock-salt TiN", "PBEsol": 0.6, "r²SCAN": 0.8, "RPBE": 0.9}, {"member": "rock-salt ZrN", "PBEsol": 3.1, "r²SCAN": 3.4, "RPBE": 3.5}], "agreement": {"margin": 0.7, "RPBE against PBEsol": {"on_each_member's_sign": {"agree": 10, "disagree": 0, "too_close_to_tell": 10}, "on_each_pair's_order": {"agree": 137, "disagree": 0, "too_close_to_tell": 53}, "mean_difference": 0.19, "mean_absolute_difference_as_percent_of_the_mean_size": 28.0, "mean_absolute_difference_in_changes_between_members_as_percent_of_their_mean_size": 30.0}, "r²SCAN against PBEsol": {"on_each_member's_sign": {"agree": 10, "disagree": 0, "too_close_to_tell": 8}, "on_each_pair's_order": {"agree": 110, "disagree": 0, "too_close_to_tell": 43}, "mean_difference": 0.1, "mean_absolute_difference_as_percent_of_the_mean_size": 19.2, "mean_absolute_difference_in_changes_between_members_as_percent_of_their_mean_size": 22.5}}}]}